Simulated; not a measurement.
{"formula": "MgZnSe2", "space_group": "P-4m2", "property": "large polarons", "method": {"name": "r²SCAN+rVV10, by Fröhlich's model and Feynman's solution of it, from the band masses, the Born charges and the vibrations at Γ, with the response to a field in r²SCAN", "program": "dft", "known_error": "In our tests on six simple semiconductors and halides, the electrons' coupling lay within 20% of the value that follows from measurements in five (listed by Devreese, arXiv:cond-mat/0004497) and was half of it in CuCl (whose measured phonon we took from memory), and holes, edges of d or f bands and compounds of Pb, Bi or Po weren't tested."}, "notes": ["Spin–orbit coupling is left out. Where the edge is made of the p, d or f levels of Se, it can change a mass severalfold, and the other values change with the mass.", "Masses are in electron masses, at the polar phonons' energy from each band edge, and α is the Fröhlich coupling. The model leaves out short-range forces, which can trap a carrier whatever its α.", "The remaining notes are on the crystal's structure and ground state.", "The gap in r²SCAN+rVV10 is typically 20 to 30% too narrow, by our tests."], "caution": "The crystal's structure or ground state is in some doubt; see the notes after the results.", "structure": {"cell": {"a": 4.08, "c": 5.817}, "sites": [["Mg", "1a", 0, 0, 0], ["Zn", "1c", 0.5, 0.5, 0.5], ["Se", "2g", 0, 0.5, 0.2629]], "relaxed_in": "r²SCAN+rVV10", "starting_structure": "an ordered model of a disordered alloy, made by putting other elements into a structure from the Materials Project or the Crystallography Open Database and relaxing it with the learned potential PET-OMat"}, "values": {"electron_frohlich_coupling": 0.538, "electron_polaron_binding_meV": 19, "electron_polaron_mass_m_e": 0.19, "hole_frohlich_coupling": 1.29, "hole_polaron_binding_meV": 46, "hole_polaron_mass_m_e": 1.2, "mean_longitudinal_polar_phonon_meV": 35}, "ground_state": {"method": "r²SCAN+rVV10", "program": "dft", "energy_above_hull_meV_per_atom": 30, "magnetic_order": "none"}, "notes_on_the_results": {"notes": ["ε∞ is 5.22 and ε₀ is 7.95, and 1/ε∞ − 1/ε₀, as a mean over directions, is 0.0660. The longitudinal polar modes that screen most lie between 27 and 43 meV.", "Electrons, at Γ: the conductivity mass is 0.17, and α uses ⟨√m⟩² = 0.17. Summed over the polar modes, α is 0.54, and with a mean phonon of 35 meV the length √(ħ/2mω) is 25.2 Å. The polaron is bound by 19.1 meV, and its mass is 0.19.", "Holes, at Γ: the conductivity mass is 0.94, and α uses ⟨√m⟩² = 0.98, over 3 bands. Summed over the polar modes, α is 1.29, and with a mean phonon of 35 meV the length √(ħ/2mω) is 10.5 Å. The polaron is bound by 46.4 meV, and its mass is 1.2. By direction and band, the masses run from about 0.19 to 3.4 or more, so one mass stands for them only roughly.", "The remaining notes are on the crystal's structure and ground state.", "Another structure of this formula, one from Alexandria in space group Pna2_1, lies 6 meV per atom below the crystal."]}, "run_times": {"this_property": ["r²SCAN+rVV10 finite-difference Γ-point phonons with their ground state (4 atoms, 150 k-points): 28 s on 4 vCPUs (AMD EPYC).", "r²SCAN DFPT permittivity and Born charges with their ground state (4 atoms, 150 k-points, further k-points of its own for the field's response): 29 s on 4 vCPUs (AMD EPYC).", "r²SCAN+rVV10 single point with band energies (4 atoms, 96 k-points, bands at 49 k-points): 6 s on 4 vCPUs (AMD EPYC).", "Together these used 4.2 vCPU-minutes."]}}